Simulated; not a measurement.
{"formula": "ScZrAl2", "space_group": "Amm2", "property": "orbital make-up of the electronic states", "method": {"name": "r²SCAN, with Löwdin's projections of the states", "program": "our DFT code", "known_error": "In our tests on 61 crystals, our DFT code and VASP agreed within 0.05 eV on a centre and 1 point on a share nine times in ten, but another choice of orbitals often changes a share by 10 to 60% of itself, and typically moves a centre by 0.1 eV, or by 0.3 for an early metal's d and 0.7 for a metal's p."}, "notes": ["Our DFT code projects the states on free atoms' orbitals, made orthogonal by Löwdin's method, and our own script averages over energy, so counts and shares are approximate.", "A shell's centre is the mean energy of the middle 80% of its filled states, over all its element's atoms, and its marks are the means around their 10% and 90% points. Its count includes its share of the bonds, so a formally empty shell has one too.", "Energies are from the Fermi level, and states are counted down to −17 eV. A shell may have gaps between its marks, so its centre is a mean and needn't be a level. Weight in a distant band can pull a mark far out, and the centre too.", "Densities of states are of both spins, and are converged to about 5%, except beside narrow peaks and in dips. Those at the Fermi level are averaged over about 0.1 eV, so beside a steep edge they take in its tail.", "The rest of the states lies in shells that aren't named, such as most elements' outer s, or in no orbital, as between the atoms. Most metals' empty p shells aren't projected on, so their neighbours' counts and shares take in part of that weight.", "The d shell of Sc is wide enough to take in part of the neighbours' states, so its weight in the filled states and at the Fermi level can be too high."], "caution": "The crystal's structure or ground state is in some doubt; see the notes after the results.", "structure": {"cell": {"a": 4.332, "b": 3.32, "c": 11.007}, "sites": [["Sc", "2a", 0, 0, 0], ["Zr", "2b", 0.5, 0, 0.3223], ["Al", "2a", 0, 0, 0.7316], ["Al", "2b", 0.5, 0, 0.5916]], "relaxed_in": "r²SCAN", "starting_structure": "a calculated one from the Alexandria database"}, "values": {"filled_shells": {"Sc 3d": {"electrons_per_atom": 1.9, "centre_eV": -1.29, "lower_mark_eV": -4.1, "upper_mark_eV": -0.2}, "Zr 4d": {"electrons_per_atom": 3.2, "centre_eV": -1.52, "lower_mark_eV": -4.3, "upper_mark_eV": -0.3}, "Al 3p": {"electrons_per_atom": 2.4, "centre_eV": -2.53, "lower_mark_eV": -5.8, "upper_mark_eV": -0.7}}, "states_at_the_fermi_level_per_eV_per_atom": 0.71, "mean_states_per_eV_per_atom_in_ranges_from_the_fermi_level": {"−1.5 to 0 eV": 0.76, "−0.3 to 0 eV": 0.76, "0 to 0.3 eV": 0.84, "0 to 1.5 eV": 0.59}, "shares_at_the_fermi_level_percent": {"Zr 4d": 40, "Sc 3d": 35, "Al 3p": 16, "the rest": 9}, "states_at_the_fermi_level_per_eV_per_atom_of_its_element": {"Sc 3d": 1.0, "Zr 4d": 1.13, "Al 3p": 0.23}}, "ground_state": {"method": "r²SCAN", "program": "our DFT code", "energy_above_hull_meV_per_atom": 52, "magnetic_order": "antiferromagnetic", "kind_of_order_is_decided_in_this_method": false}, "notes_on_the_results": {"notes": ["Within 1.5 eV of the Fermi level the density of states, per eV and atom and averaged over about 0.1 eV, is highest (1.01) at −0.50 eV. It stays above half of that from −2.23 to +0.47 eV, which reaches beyond those 1.5 eV. Within 1.5 eV of the Fermi level it is lowest (0.43) at +0.65 eV.", "The remaining notes are on the crystal's structure and ground state.", "Another structure of this formula, one from Alexandria in space group P4/mmm, lies 12 meV per atom below the crystal.", "The magnetic order is undecided, since the lowest states are too close to rank with confidence. DFT often gives a metal weak moments that the real one lacks, so this one's may not be real."]}, "run_times": {"this_property": ["Our DFT code, r²SCAN single point with density of states (8 atoms, 352 k-points, 1,800-point k-mesh for the density of states, spin-polarised): 51 s on 16 vCPUs (AMD EPYC)."]}}